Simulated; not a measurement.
{"formula": "NiPd4Zn5", "space_group": "P4/mmm", "property": "plasma frequency and Fermi velocity", "method": {"name": "r²SCAN", "program": "The DFT code and BoltzTraP2 26.3.1", "known_error": "In our tests on 28 metals, its plasma frequencies missed the measured ones by 13% in the median and were mostly too high, most of all in the magnets Fe and FeSn, at 1.7 and 2.6 times the measured."}, "notes": ["BoltzTraP2 interpolated the bands from 2420 irreducible k-points. The sums over the Fermi surface are at 300 K, without spin–orbit coupling. The plasma frequency is Drude's, unscreened. All electrons are taken to have one mean free path λ, which isn't calculated. Correlations that make electrons heavier are left out."], "structure": {"cell": {"a": 3.05, "c": 14.474}, "sites": [["Ni", "1a", 0, 0, 0], ["Pd", "2g", 0, 0, 0.1922], ["Pd", "2g", 0, 0, 0.3975], ["Zn", "1d", 0.5, 0.5, 0.5], ["Zn", "2h", 0.5, 0.5, 0.0892], ["Zn", "2h", 0.5, 0.5, 0.2944]], "relaxed_in": "r²SCAN", "starting_structure": "a calculated one from the Alexandria database"}, "values": {"plasma_frequency_eV": 6.46, "rms_fermi_velocity_1e5_m_per_s": 8.23, "resistivity_times_mean_free_path_1e-16_ohm_m2": 10.2, "lowest_plasma_frequency_eV": 5.05, "highest_plasma_frequency_eV": 7.07, "resistivity_times_mean_free_path_along_best_axis_1e-16_ohm_m2": 8.31, "resistivity_times_mean_free_path_along_worst_axis_1e-16_ohm_m2": 18.3}, "ground_state": {"method": "r²SCAN", "program": "dft", "energy_above_hull_meV_per_atom": 17, "magnetic_order": "none"}, "notes_on_the_results": {"notes": ["The plasma frequency is 7.07 eV in the ab plane and 5.05 along c, with a root mean square of 6.46. On their own k-mesh, these sums have 0.32 states per eV and atom at the Fermi level.", "The resistivity times λ is 8.31 × 10⁻¹⁶ Ω m² in the ab plane and 18.3 along c, with a harmonic mean of 10.2."]}, "run_times": {"this_property": ["r²SCAN single point with band energies (10 atoms, 324 k-points, bands at 70 k-points): 19 s on 4 vCPUs (AMD EPYC).", "r²SCAN single point with band energies, 9 runs (10 atoms, 324 k-points): from 11 s (bands at 156 k-points) to 24 s (bands at 1,210 k-points) on 16 vCPUs (AMD EPYC), summing to 2.6 min.", "BoltzTraP2, band interpolation and Boltzmann transport, 5 runs (10 atoms): from 17 s (8 bands, 70 irreducible k-points) to 70 s (9 bands, 2,420 irreducible k-points) on 4 vCPUs (AMD EPYC), summing to 2.4 min.", "Together these used 53 vCPU-minutes."]}}